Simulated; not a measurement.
{"formula": "HfTi2Ni9", "space_group": "P4/mmm", "property": "optical response and colour of a metal", "method": {"name": "r²SCAN", "program": "dft", "known_error": "In our tests on 21 metals, its reflectance near 633 nm missed the measured one by 4 percentage points in the median, but by 19 to 28 in copper, TiN and AuAl₂, and in an earlier test by 38 in VN."}, "notes": ["The spectrum is that of independent particles, without local fields or spin–orbit coupling. The free electrons' damping isn't calculated, but taken as 0.1 eV. The transitions between bands are smeared by 0.1 eV, and their lifetimes, which would smooth peaks and dips, are left out.", "A reflectance is a flat surface's at normal incidence, and the colour is that of its mirror reflection in daylight. They and ε are means over polarisations. The film is free-standing and has that mean ε, and the sunlight is AM1.5G. The sphere is far smaller than the wavelength, and a value for a range is a mean over photon energy. The dip is the lowest clear local minimum from 390 to 750 nm, and its place is only rough.", "The lowest plasmon is taken as the first energy at which ε₁ rises through zero with an ε₂ under 2, or under 5 if that zero is sharp. The strongest peak of energy loss can lie far higher. Over 8 eV ε₁ often grazes zero, so the plasmon can be many eV wide, and another zero could have counted. Its energy hasn't been tested against measurement."], "caution": "The crystal's structure or ground state is in some doubt; see the notes after the results.", "values": {"unscreened_plasma_energy_of_free_electrons_eV": 2.18, "least_unscreened_plasma_energy_over_polarisations_eV": 1.6, "polarisation_of_plasmon_and_onset": "across c", "lowest_plasmon_eV": 15.31, "interband_onset_eV": null, "reflectance_percent": {"450 nm": 66, "550 nm": 65, "633 nm": 68, "650 nm": 67}, "permittivity_at_633_nm": {"ε1": 4.6, "ε2": 56}, "dip_in_reflectance": {"wavelength_nm": 510, "reflectance_percent": 62}, "interband_ε2": {"0.5 eV": 5.9, "0.75 eV": 6.9, "1 eV": 19, "1.25 eV": 38, "1.5 eV": 48, "2 eV": 52, "3 eV": 25, "5 eV": 7.2}, "colour_CIELAB": {"L*": 84, "a*": 3, "b*": 0, "C*": 3}, "sunlight_absorbed_by_an_opaque_piece_percent": 38, "daylight_through_a_10_nm_film_percent": 9, "width_of_hyperbolic_range_eV": 0.0, "absorption_of_a_small_sphere_in_water_um2_per_um3": {"400 to 700 nm": 7.4, "700 to 1350 nm": 1.6}, "mean_interband_ε2_from_800_to_2500_nm": 24}, "structure": {"cell": {"a": 3.619, "c": 10.809}, "sites": [["Hf", "1a", 0, 0, 0], ["Ti", "2g", 0, 0, 0.3371], ["Ni", "1c", 0.5, 0.5, 0], ["Ni", "2e", 0, 0.5, 0.5], ["Ni", "2h", 0.5, 0.5, 0.3372], ["Ni", "4i", 0, 0.5, 0.1751]], "relaxed_in": "r²SCAN", "starting_structure": "a calculated one from the Alexandria database"}, "ground_state": {"method": "r²SCAN", "program": "dft", "energy_above_hull_meV_per_atom": 27, "magnetic_order": "none"}, "notes_on_the_results": {"notes": ["The free electrons' plasma energy is 2.18 eV (2.4 across c and 1.6 along c). The plasmon is given for light polarised across c, where the crystal conducts best. That polarisation's ε₁ first rises through zero at 0.37 eV, but with an ε₂ of 18 that is too damped to count as a plasmon. The lowest zero that is sharp, or has little loss, is the plasmon at 15.31 eV.", "Up to 8 eV, the mean ε₂ of the transitions between bands has a local peak of 59 at 1.9 eV. For light polarised across c, the ε₂ of the transitions between bands is already over 1 at 0.3 eV, the lowest energy that is looked at, so no onset is given. A clear window, in which it stays under 1 just above the plasmon, is looked for only where the plasmon lies under 5 eV.", "The absorption of a small sphere of it in water has no strong, clear peak between 0.5 and 5 eV, but rises to 68 μm² per μm³ by 5 eV. The sphere's plasmon needs ε₁ near −3.5 and a small ε₂.", "From 2.04 eV to 2.51 eV, ε₁ is negative for one polarisation and positive for another. But to count as hyperbolic it has to be larger in size than ε₂ in both, and no such range is 0.05 eV wide. Within that stretch it comes nearest at 2.40 eV, where ε is −2.7 + 32i across c and 2.6 + 37i along c.", "The remaining notes are on the crystal's structure and ground state.", "Another structure of this formula, one built by analogy in space group R-3m, lies 9 meV per atom below the crystal."]}, "run_times": {"this_property": ["r²SCAN single point with independent-particle optics (12 atoms, 432 k-points, 215 bands, k·p interpolation between the k-points): 2.1 min on 4 vCPUs (AMD EPYC)."]}}